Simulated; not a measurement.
{"formula": "HfTiZn2In", "space_group": "Amm2", "property": "a calculation that gave no result", "of": {"calculation": "a search for hops in a learned potential", "settings": {"ion": "Zn", "by": "vacancy"}}, "method": {"name": "a search for hops in a learned potential, for the crystal as relaxed in r²SCAN", "program": "UPET 0.3.1, and the DFT code"}, "structure": {"cell": {"a": 3.079, "b": 4.237, "c": 13.39}, "sites": [["Hf", "2a", 0, 0, 0], ["Ti", "2a", 0, 0, 0.2414], ["Zn", "2b", 0.5, 0, 0.4143], ["Zn", "2b", 0.5, 0, 0.8206], ["In", "2b", 0.5, 0, 0.6233]], "relaxed_in": "r²SCAN", "starting_structure": "a calculated one from the Open Quantum Materials Database"}, "ground_state": {"method": "r²SCAN", "program": "dft", "energy_above_hull_meV_per_atom": 26, "magnetic_order": "none"}, "notes_on_the_results": {"notes": ["No barrier is given for Zn by vacancies in all three directions, since the lowest path that was found between Zn's own sites needs a hop of 6.25 Å, while In's lie 2.64 Å from them, so that a cycle of jumps through those, which isn't tried, may be lower. So DFT had no sound path to calculate. The search ran in the learned potential PET-MAD, in a supercell of 45 atoms that repeats every 9.2 Å, with the crystal's lattice held. The vacancy and its saddles were then relaxed again in a cell of 270 atoms (16.3 Å), whose energies are given. The vacancy is lowest at Zn2. It is as low at Zn1. Energies are counted from the vacancy's lowest form. The vacancy's lowest hops are one from Zn2 to Zn1, of 2.46 Å in the bc plane, with its saddle at 0.69 eV; one from Zn2 to Zn2, of 3.08 Å along a, at 1.12 eV; one from Zn1 to Zn1, of 3.08 Å along a, at 1.36 eV; one from Zn2 to Zn1, of 3.94 Å, at 2.92 eV; one from Zn1 to Zn1, of 5.24 Å along ⟨110⟩, at 3.32 eV. Of 8 candidate hops, all were followed to a saddle. As the potential relaxes them, without DFT, the hops that it followed to a saddle cross the crystal in all three directions at 3.86 eV, which fails a check and may be far off. That figure doesn't count as a value. Every barrier, place, length and energy here, but the perfect crystal's, comes from structures that the learned potential relaxed and DFT didn't. In the supercell the potential has 0.73 eV for the saddle that limits its own easiest path, and on the same structures, with no atom moved, a second potential, PET-OMat, has 0.66 eV."]}, "run_times": {"this_calculation": ["The learned potential PET-MAD, relaxations and nudged elastic bands for a vacancy's hops, then single points of the smaller cell in PET-OMat (44 atoms, at least 8 paths, minima and saddles relaxed again with 269 atoms): 1.7 h on 16 vCPUs (AMD EPYC)."]}}